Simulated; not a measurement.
{"formula": "Mg2Ir2Ge", "space_group": "Immm", "property": "Bader charges", "method": {"name": "r²SCAN, with Bader's analysis of the density", "program": "our DFT code", "known_error": "In our tests on over 100 crystals, our DFT code's and VASP's mean charges of an element differed by 0.01 e in the median, and by about 0.3 e at most, in perchlorates, where our DFT code's match a calculation with all the electrons."}, "notes": ["A Bader charge is not an oxidation state: in a salt it's usually smaller, and in an alloy it also counts how the atoms share the space.", "Our own script averages the atoms' charges, and gives any maximum of the density on a bond between two like atoms of a non-metal or metalloid to those atoms.", "Electrons between the atoms, as in an electride, count as an atom's unless the density has a maximum there.", "The values leave out spin–orbit coupling."], "structure": {"cell": {"a": 3.852, "b": 5.524, "c": 8.007}, "sites": [["Mg", "4i", 0, 0, 0.3004], ["Ir", "4g", 0, 0.2669, 0], ["Ge", "2b", 0, 0.5, 0.5]], "relaxed_in": "r²SCAN", "starting_structure": "a calculated one from the Open Quantum Materials Database"}, "values": {"mean_charges_e": {"Mg": 1.62, "Ir": -1.74, "Ge": 0.25}, "mean_basin_volumes_Å3": {"Mg": 5.9, "Ir": 28.4, "Ge": 16.6}}, "ground_state": {"method": "r²SCAN", "program": "our DFT code", "energy_above_hull_meV_per_atom": 9, "magnetic_order": "none"}, "run_times": {"this_property": ["Our DFT code, r²SCAN single point with Bader charges (5 atoms, 1,215 k-points): 21 s on 4 vCPUs (AMD EPYC)."]}}